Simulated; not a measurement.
{"formula": "C16H24AgKN4O12", "space_group": "I4/m", "property": "band gap", "method": {"name": "HSE06, without phonons or spin–orbit coupling, but for the values that name the coupling", "program": "dft", "known_error": "In our tests on 80 compounds of Cu or Ag, HSE06 missed the measured gap by 0.35 eV on average, and was usually too narrow."}, "notes": ["Coordinates of k are in the reciprocal axes of the conventional cell."], "structure": {"cell": {"a": 11.242, "c": 8.331}, "sites": [["K", "2a", 0, 0, 0], ["Ag", "2b", 0, 0, 0.5], ["C", "16i", 0.0877, 0.2288, 0.3638], ["C", "16i", 0.1335, 0.3506, 0.4085], ["O", "8h", 0.1445, 0.3568, 0], ["O", "16i", 0.0735, 0.1898, 0.2275], ["N", "8h", 0.3337, 0.5641, 0], ["H", "16i", 0.0737, 0.4175, 0.3586], ["H", "16i", 0.1211, 0.3064, 0.0898], ["H", "16i", 0.1362, 0.7213, 0.1446]], "relaxed_in": "r²SCAN+rVV10", "starting_structure": "a measured one from the Crystallography Open Database"}, "values": {"band_gap_eV": 3.41, "gap_type": "direct", "valence_top_at": "zone-boundary point k = (1, 0, 0)", "conduction_bottom_at": "zone-boundary point k = (1, 0, 0)", "least_direct_gap_eV": 3.41, "band_gap_with_spin_orbit_eV": 3.42}, "ground_state": {"method": "r²SCAN+rVV10", "program": "dft", "energy_above_hull_meV_per_atom": 162, "band_gap_eV": 2.21, "magnetic_order": "none"}, "notes_on_the_results": {"notes": ["The gap with spin–orbit coupling is HSE06's, plus the 0.01 eV that the coupling adds to the gap in r²SCAN on this structure.", "The remaining notes are on the crystal's structure and ground state.", "Its volume ends 6% smaller than in the measured structure from which it began. The calculation leaves out thermal and zero-point expansion."]}, "run_times": {"this_property": ["HSE06 single point with band energies (58 atoms, 3×3×3 k-mesh, bands at 4 k-points): 55 s on 16 vCPUs (AMD EPYC).", "r²SCAN single point, 2 runs (58 atoms): 7 s (3×3×3 k-mesh) and 15 s (96 k-points) on 16 vCPUs (AMD EPYC).", "r²SCAN single point with band energies, 2 runs (58 atoms, 3×3×3 k-mesh): 8 s (bands at 3 k-points) and 10 s (bands at 27 k-points) on 16 vCPUs (AMD EPYC).", "r²SCAN+SOC single point with band energies (58 atoms, 3×3×3 k-mesh, with a search for the band edges over many further k-points): 20 s on 16 vCPUs (AMD EPYC).", "Together these used 31 vCPU-minutes.", "Of these, the runs added for a study of the band edges with spin–orbit coupling (methods run: r²SCAN, r²SCAN+SOC) used 16 vCPU-minutes.", "A calculation may also rest on runs that weren't added for it."]}}